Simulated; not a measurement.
{"formula": "BaSrGa", "space_group": "C2/m", "property": "relaxed structure and formation energy", "method": {"name": "r²SCAN", "program": "dft", "known_error": "On layered and molecular crystals in our tests, it missed measured formation enthalpies by 0.09 eV per atom on average, and without dispersion forces made volumes 4% too large. Its competing phases and elements may have used any of our builds. Put on one zero, their energies agreed within 0.13 meV per atom in nine of ten, but about one magnetic run in fifty ended in another state."}, "notes": ["A learned potential took the relaxation's first steps, and DFT finished it. No distortion of lower symmetry was looked for, except any that an order of spins or orbitals brings, so the crystal may be unstable against one.", "The hull is built from a list of measured and predicted phases of these elements, in the same method. Most of those were relaxed by a learned potential and then loosely by DFT, which in a few left the potential's cell as it was.", "The states at the Fermi level are averaged over about 0.1 eV.", "The formation energy is relative to bcc Ba, fcc Sr (ferromagnetic in r²SCAN, unlike the real metal; the moments lower that metal by about 8 meV per Sr atom) and α-Ga.", "Our list of phases has no other structure of this formula, so none was compared."], "caution": "Some of these results are doubtful; see the notes after them.", "structure": {"cell": {"a": 15.346, "b": 4.06, "c": 8.074, "beta": 105.28}, "sites": [["Ba", "4i", 0.1214, 0, 0.062], ["Sr", "4i", 0.1284, 0, 0.5619], ["Ga", "4i", 0.4977, 0, 0.275]], "relaxed_in": "r²SCAN", "before_relaxation": {"source": "a calculated one from the Alexandria database", "space_group": "C2/m", "cell": {"a": 15.122, "b": 4.078, "c": 8.151, "beta": 105.72}, "sites": [["Ba", "4i", 0.1261, 0, 0.0653], ["Sr", "4i", 0.1305, 0, 0.5627], ["Ga", "4i", 0.4971, 0, 0.2703]]}}, "values": {"formation_energy_eV_per_atom": -0.311, "energy_above_hull_meV_per_atom": 37, "cohesive_energy_eV_per_atom": 2.54, "band_gap_eV": 0.0, "states_at_fermi_level_per_eV_per_atom": 0.7, "unenhanced_sommerfeld_coefficient_mJ_per_K2_per_mol_of_atoms": 1.65, "density_g_per_cm3": 4.03, "volume_Å3_per_atom": 40.44, "magnetic_order": "ferromagnetic", "kind_of_order_is_decided_in_this_method": false, "dimensions_of_bonding": 2, "is_polar": false, "nearest_neighbours_Å": {"Sr–Ga": 3.31, "Ba–Ga": 3.5}, "neighbours": {"Ba": "4 Ga (2 at 3.50 and 2 at 3.52 Å), 3 Ba (1 at 3.59 and 2 at 4.06 Å) and 2 Sr at 4.01 and 4.07 Å", "Sr": "4 Ga (2 at 3.31 and 2 at 3.33 Å), 3 Sr (1 at 3.80 and 2 at 4.06 Å) and 2 Ba at 4.01 and 4.07 Å", "Ga": "4 Sr (2 at 3.31 and 2 at 3.33 Å) and 4 Ba (2 at 3.50 and 2 at 3.52 Å)"}, "shortest_distances_of_other_pairs_Å": {"Ga–Ga": 3.62}, "lowest_mixture_of_other_formulas": [{"formula": "Sr8Ga7", "space_group": "P2_13", "share_of_atoms": 0.554, "formation_energy_eV_per_atom": -0.481, "structure_is_from": "the Materials Project"}, {"formula": "Ba13Sr2", "space_group": "P-1", "share_of_atoms": 0.286, "formation_energy_eV_per_atom": -0.022, "structure_is_from": "Alexandria"}, {"formula": "Ba8Ga7", "space_group": "P2_13", "share_of_atoms": 0.161, "formation_energy_eV_per_atom": -0.468, "structure_is_from": "the Materials Project"}], "energy_above_that_mixture_meV_per_atom": 37}, "notes_on_the_results": {"notes": ["The strongest bonds, judged by their lengths, form layers, and the shortest contact between those is Sr–Sr at 4.58 Å.", "The relaxed crystal is itself among the listed phases, one from Alexandria.", "The magnetic order is undecided, since no order with opposed spins was tried. DFT often gives a metal weak moments that the real one lacks, so this one's may not be real."]}, "run_times": {"relaxation_and_ground_state": ["The learned potential PET-MAD, first guess at the structure, which DFT may not use (6 atoms): 13 s on 4 vCPUs (AMD EPYC).", "r²SCAN single point, 5 runs (6 atoms): from 9 s (144 k-points, light settings) to 48 s (144 k-points, spin-polarised, light settings) on 4 vCPUs, summing to 2.2 min.", "r²SCAN relaxation, 2 runs (6 atoms, spin-polarised): 36 s (160 k-points, 7 steps) and 75 s (432 k-points, 5 steps) on 16 vCPUs (AMD EPYC).", "r²SCAN single point with band energies (6 atoms, 432 k-points, bands at 239 k-points, spin-polarised): 35 s on 16 vCPUs (AMD EPYC).", "Together these used 48 vCPU-minutes."]}}